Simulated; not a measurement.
{"formula": "CaMg2Bi2", "space_group": "P-3m1", "property": "an insulator's quasiparticle gap, as photoemission measures it", "method": {"name": "G₀W₀, starting from the crystal as relaxed in r²SCAN+rVV10", "program": "dft", "settings": {"start": "HSE06"}, "as_run": ["G₀W₀ from HSE06, by the DFT code, on the structure that r²SCAN+rVV10 relaxed in the DFT code, with the screening's full dependence on frequency and without spin–orbit coupling or phonons."], "by_quantity": ["band gap, least direct gap: G₀W₀ from HSE06"], "in_general": "One step of many-body perturbation theory corrects a starting functional's band edges for screened exchange and correlation. Excitons, phonons and spin–orbit coupling, which usually lower absorption edges, are left out. Started from r²SCAN it averaged 0.1 eV above 24 simple solids' measured gaps, and started from HSE06 0.3, scattering by 0.2. From r²SCAN, shallow filled d levels left gaps too narrow, by 1.4 eV in CuCl and 0.5 in ZnO, probably partly because our basis is incomplete. The DFT code calculates the quasiparticle levels. Our own scripts extrapolate them in plane waves and k-points, interpolate the corrections onto the crystal's denser bands, and for heavy atoms may estimate spin–orbit coupling from its effect in r²SCAN."}, "notes": ["G₀W₀ from HSE06, by the DFT code, on the structure that r²SCAN+rVV10 relaxed in the DFT code, with the screening's full dependence on frequency and without spin–orbit coupling or phonons."], "structure": {"cell": {"a": 4.735, "c": 7.652}, "sites": [["Ca", "1a", 0, 0, 0], ["Mg", "2d", "1/3", "2/3", 0.3715], ["Bi", "2d", "1/3", "2/3", 0.7591]], "relaxed_in": "r²SCAN+rVV10", "starting_structure": "a measured one from the Crystallography Open Database"}, "values": {"band_gap_by_G₀W₀_from_HSE06_in_eV": 1.47, "least_direct_gap_by_G₀W₀_from_HSE06_in_eV": 1.47, "excess_of_the_least_direct_gap_over_the_band_gap_by_G₀W₀_from_HSE06_in_eV": 0}, "notes_on_the_results": {"notes": ["Band gap by G₀W₀: 1.47 eV, direct, at Γ. In r²SCAN+rVV10 the conduction-band bottom lies elsewhere, at M. G₀W₀ puts the band there 0.17 eV above its own bottom.", "In HSE06, G₀W₀'s two edge states lie 1.12 eV apart. With bare exact exchange in place of HSE06's exchange and correlation they would lie 5.2 eV apart, so screening takes back 3.7 eV. The quasiparticles' weights Z are 0.79 at the top and 0.79 at the bottom.", "Convergence: 100 k-points, with the screening and the empty bands cut off at 100 eV, give an unconverged 1.42 eV. Extrapolating the mesh, from 64 and 100 points, changes that by +0.05 eV. Extrapolating the basis, by runs with harder PAW files and cutoffs of up to 260 eV on a coarser mesh, from r²SCAN, and by a remainder that is fitted to higher cutoffs in small cells, changes it by 0.00 eV. The numerical error is about ±0.07 eV, mostly from the basis.", "Spin–orbit coupling narrows r²SCAN's gap by 0.58 eV."], "on_the_method": {"caveats": ["The numerical error is about ±0.07 eV, mostly from the basis."], "uncertainty_of_the_calculation": {"band gap": "0.07 eV"}}}, "run_times": {"this_calculation": ["G₀W₀@HSE06 quasiparticle energies with their ground state, 2 runs (5 atoms, 367 bands, 100 eV screening cutoff): 15 s (4×4×4 k-mesh) and 29 s (100 k-points) on 16 vCPUs.", "G₀W₀@r²SCAN quasiparticle energies with their ground state, 4 runs (5 atoms, 4 k-points): from 6 s (367 bands, 100 eV screening cutoff) to 27 s (1,452 bands, 260 eV screening cutoff) on 4 vCPUs (Intel Xeon), summing to 53 s.", "r²SCAN+rVV10 single point with band energies (5 atoms, 75 k-points, bands at 15 k-points): 6 s on 4 vCPUs (Intel Xeon).", "r²SCAN single point, 2 runs (5 atoms): 6 s (75 k-points) and 9 s (288 k-points) on 4 vCPUs (Intel Xeon).", "r²SCAN single point with band energies, 2 runs (5 atoms, 75 k-points): 6 s (bands at 25 k-points) and 10 s (bands at 68 k-points) on 4 vCPUs (Intel Xeon).", "r²SCAN+SOC single point with band energies (5 atoms, 75 k-points, with a search for the band edges over many further k-points): 5 s on 16 vCPUs (AMD EPYC).", "Together these used 19 vCPU-minutes."]}}